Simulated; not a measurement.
{"series": "Selective deposition: a molecule's loss from a layer of SiMe₂(NMe₂)₂ [bis(dimethylamino)dimethylsilane] on each surface, by heat", "what_changes": "the surface", "about": "These values are gathered from the members' own records, and the series may have further members that aren't given here. A pair of members is compared in the methods that have both. The methods disagree on it if two put it in opposite orders, each by more than any stated margin, and it's otherwise too close to tell if one is within that margin. Signs are counted likewise. A percentage is null where the mean size is within the margin. Agreement between methods doesn't show that they're right.", "quantities": [{"quantity": "the energy of the fastest reaction's top, from the reactants, in eV", "methods_and_checks": ["Each member is the first loss from one small, full layer, of a molecule from its better-held half (or of the nearest pairs, for a disulfide). A molecule's going back as it came is left out of the losses by heat. Which sorts were searched depends on what lies near those molecules, such as a proton of the face's, so a difference between members may be their packings' doing. A lower path, or another reaction altogether, may exist. Plane-wave PAW DFT on slabs in the DFT code. Learned potentials proposed the structures, r²SCAN+rVV10 converged them, and any other method is a single point on those. Energies have no zero-point terms. The fastest of the searched reactions is taken for each member, by transition-state theory at 250 °C and 10 Pa, so its sort can change along the series. No rate can exceed the gas's collisions with a site. A star marks what is bound to the surface, and an amorphous face is one small patch, whose sites may not be typical. A product can fall back until its by-product leaves, or until a further step uses it up, which is assumed to take a second. An H atom that splits off an arriving molecule on a metal is assumed not to return. This method's transition states missed our check against measurements: r²SCAN+rVV10 put 18 of 19, mostly of small molecules on silicon and metals, lower against the gas than experiments do, and was off by 0.38 eV on average (76% of their mean size, or 3.7 decades in a rate at 250 °C), and rev-vdW-DF2 by 0.30 eV (59%). A second check judged r²SCAN+rVV10's mean errors by pass marks that we fixed beforehand. Its measurements are mostly of small molecules, and its desorptions mostly of weakly bound ones, near 200 K. The 55 free-energy barriers to desorption from metals were 22% off, mostly too high, which passes, but is no better than guessing one value for all (rev-vdW-DF2 was 30% off, mostly too low, and misses). Without Au and Ag r²SCAN+rVV10's error is 32%, which would miss. The 31 on bare oxides and graphite were 18% off, which passes (rev-vdW-DF2 was 29% off, and misses). The 20 prefactors of desorption were 1.5 decades off, mostly too high, which only just passes, but is no better than guessing one value for all. The 16 free-energy barriers to a first reaction on metals were 26% off, mostly too low, which misses (rev-vdW-DF2 was 26% off, mostly too low, and misses). The 14 free-energy barriers to a layer's decomposition on metals were 51% off, mostly too high, which misses, and is no better than guessing one value for all (rev-vdW-DF2 was 50% off, and misses). The worst was four times too high, in a perfect layer that left its fragments no free site, and 3 more layers gave no value. The 10 chances that a precursor reacts at a collision were 4.2 decades off, too high in 8, which misses, and is no better than guessing one value for all (rev-vdW-DF2 was 4.0 decades off, too high in 8, and misses). About half of those references are our estimates from the dose that saturates a face, whereas the calculation is for its best site. The 12 chances that H₂ or CH₄ reacts at a collision with a metal were 1.6 decades off, too high in 12, which passes (rev-vdW-DF2 was 1.0 decades off, too high in 10, and passes). The 43 full layers' densities were 27% off, which misses. On metals the outcome was right for 42 of 43 molecules that react on heating, and 18 of 27 that leave whole, which misses. Another 5 of its slowest cases hadn't ended. No rate was checked for a precursor of Mo, Ru or Hf, on a native oxide, or for any precursor on a layer. These are calculated steps on ideal slabs, and no forecast of whether or where a film grows, even where the methods agree. A rule that we built on such steps called 22 of 50 published cases of selective deposition rightly (44%), where always saying “no selectivity” gets 25."], "members": [{"member": "Cu₂O(100) with 5.6 bridging OH per nm² (a model of copper's native oxide)", "note": "C₄H₁₂NOSi* + H* → C₄H₁₃NOSi. A stretch of its way has no located saddle, and a higher one may lie there. Its saddle is very loose, or another motion's. In r²SCAN+rVV10 its products lie 1.62 eV above that top, which can matter more to its rate.", "r²SCAN+rVV10": 1.94, "rev-vdW-DF2": 1.99, "optB88-vdW": 2.07, "HSE06-D3(BJ)": 2.63}, {"member": "a disordered RuO₂ layer on Ru(0001), with 3.8 OH per nm² (a model of ruthenium's native oxide)", "note": "C₄H₁₂NOSi* + H* → C₄H₁₃NOSi. In r²SCAN+rVV10 its products lie 1.88 eV above that top, which can matter more to its rate. The layer is crowded, in that its weakest molecule gains 0.4 eV less than a lone one in r²SCAN+rVV10. Any one molecule's loss can relieve that, so a fast loss may only thin the layer.", "r²SCAN+rVV10": 0.35, "rev-vdW-DF2": 0.41, "optB88-vdW": 0.46}, {"member": "amorphous Al₂O₃ with 7.2 OH per nm²", "note": "C₄H₁₂NOSi* + H* → C₄H₁₃NOSi. In r²SCAN+rVV10 its products lie 1.31 eV above that top, which can matter more to its rate. The layer is crowded, in that its weakest molecule gains 0.3 eV less than a lone one in r²SCAN+rVV10. Any one molecule's loss can relieve that, so a fast loss may only thin the layer.", "r²SCAN+rVV10": 0.45, "rev-vdW-DF2": 0.39, "optB88-vdW": 0.4, "HSE06-D3(BJ)": 0.48, "ωB97M-V": 0.55}, {"member": "amorphous HfO₂ with 6.7 OH per nm²", "note": "C₄H₁₂NOSi* + H* → C₄H₁₃NOSi. In r²SCAN+rVV10 its products lie 1.65 eV above that top, which can matter more to its rate.", "r²SCAN+rVV10": 1.0, "rev-vdW-DF2": 1.06, "optB88-vdW": 1.05, "HSE06-D3(BJ)": 1.04, "ωB97M-V": 0.95}, {"member": "amorphous MoO₃ with 4.1 OH per nm² (a model of molybdenum's native oxide)", "note": "C₄H₁₂NOSi* + H* → C₄H₁₃NOSi. In r²SCAN+rVV10 its products lie 0.43 eV above that top, which can matter more to its rate. D3's coefficients for Mo switch near these structures, by a step of about 0.17 eV for each such atom, so HSE06-D3(BJ)'s values are less sure. The layer is crowded, in that its weakest molecule gains 0.3 eV less than a lone one in r²SCAN+rVV10. Any one molecule's loss can relieve that, so a fast loss may only thin the layer.", "r²SCAN+rVV10": 1.64, "rev-vdW-DF2": 1.58, "optB88-vdW": 1.6, "HSE06-D3(BJ)": 1.8}, {"member": "amorphous SiO₂ with 4.1 OH per nm²", "note": "C₄H₁₂NOSi* + H* → C₄H₁₃NOSi. Another proposed path, which might be lower, came to nothing in DFT. In r²SCAN+rVV10 its products lie 0.46 eV above that top, which can matter more to its rate. The layer is crowded, in that its weakest molecule gains 0.5 eV less than a lone one in r²SCAN+rVV10. Any one molecule's loss can relieve that, so a fast loss may only thin the layer.", "r²SCAN+rVV10": 2.06, "rev-vdW-DF2": 1.89, "optB88-vdW": 1.96, "HSE06-D3(BJ)": 2.03, "ωB97M-V": 2.03}, {"member": "amorphous Ta₂O₅ with 4.7 OH per nm²", "note": "C₄H₁₂NOSi* + H* → C₄H₁₃NOSi. In r²SCAN+rVV10 its products lie 1.66 eV above that top, which can matter more to its rate. The step C₄H₁₂NOSi* + H* → C₄H₁₃NOSi uses up a cell's 2 remaining acidic H, so by itself it can take at most 2 of its 4 molecules, and only thins the layer. The layer is crowded, in that its weakest molecule gains 0.8 eV less than a lone one in r²SCAN+rVV10. Any one molecule's loss can relieve that, so a fast loss may only thin the layer.", "r²SCAN+rVV10": 0.53, "rev-vdW-DF2": 0.58, "optB88-vdW": 0.58, "HSE06-D3(BJ)": 0.62, "ωB97M-V": 0.57}, {"member": "amorphous TiO₂ with 4.1 OH per nm²", "note": "C₄H₁₂NOSi* + H* → C₄H₁₃NOSi. A stretch of its way has no located saddle, and a higher one may lie there. In r²SCAN+rVV10 its products lie 0.69 eV above that top, which can matter more to its rate. The layer is crowded, in that its weakest molecule gains 0.3 eV less than a lone one in r²SCAN+rVV10. Any one molecule's loss can relieve that, so a fast loss may only thin the layer.", "r²SCAN+rVV10": 0.88, "rev-vdW-DF2": 0.84, "optB88-vdW": 0.87, "HSE06-D3(BJ)": 0.87}, {"member": "bare C54-TiSi₂(001)", "note": "C₄H₁₂NSi* → CH₃* + C₃H₉NSi*. In C₄H₁₂NSi* → CH₃* + C₃H₉NSi* nothing was followed to the gas. Its products lie where the path ended, which may be far above their lowest places. So the molecule may decompose nearly as fast as it crosses that top. Only the scission of one of each molecule's Si–C bonds was searched. Its other bonds may part far sooner.", "r²SCAN+rVV10": 1.02, "rev-vdW-DF2": 0.98, "optB88-vdW": 1.07}, {"member": "bare Co(0001)", "note": "C₆H₁₇N₂Si* → CH₂* + C₅H₁₅N₂Si*. Its cell is the wider one. In C₆H₁₇N₂Si* → CH₂* + C₅H₁₅N₂Si* nothing was followed to the gas. Its products lie where the path ended, which may be far above their lowest places. So the molecule may decompose nearly as fast as it crosses that top. Only the scission of one of each molecule's Si–C bonds was searched. Its other bonds may part far sooner.", "r²SCAN+rVV10": 0.26, "rev-vdW-DF2": 0.13, "optB88-vdW": 0.23}, {"member": "bare Mo(110)", "note": "C₆H₁₇N₂Si* → CH₂* + C₅H₁₅N₂Si*. Its cell is the wider one. In C₆H₁₇N₂Si* → CH₂* + C₅H₁₅N₂Si* nothing was followed to the gas. Its products lie where the path ended, which may be far above their lowest places. So the molecule may decompose nearly as fast as it crosses that top. Only the scission of one of each molecule's Si–C bonds was searched. Its other bonds may part far sooner.", "r²SCAN+rVV10": 0.24, "rev-vdW-DF2": 0.2, "optB88-vdW": 0.29}, {"member": "bare Pt(111)", "note": "C₆H₁₇N₂Si* → CH₂* + C₅H₁₅N₂Si*. Its cell is the wider one. In C₆H₁₇N₂Si* → CH₂* + C₅H₁₅N₂Si* nothing was followed to the gas. Its products lie where the path ended, which may be far above their lowest places. So the molecule may decompose nearly as fast as it crosses that top. Only the scission of one of each molecule's Si–C bonds was searched. Its other bonds may part far sooner.", "r²SCAN+rVV10": 1.24, "rev-vdW-DF2": 1.19, "optB88-vdW": 1.29}, {"member": "bare Ru(0001)", "note": "C₆H₁₇N₂Si* → CH₂* + C₅H₁₅N₂Si*. Its cell is the wider one. In C₆H₁₇N₂Si* → CH₂* + C₅H₁₅N₂Si* nothing was followed to the gas. Its products were reached by no joined path, and may still lie far above their lowest places. So the molecule may decompose nearly as fast as it crosses that top. Only the scission of one of each molecule's Si–C bonds was searched. Its other bonds may part far sooner.", "r²SCAN+rVV10": 0.22, "rev-vdW-DF2": 0.22, "optB88-vdW": 0.38}, {"member": "bare TiN(100)", "note": "C₄H₁₂NSi* → CH₃* + C₃H₉NSi*. Its cell is the wider one. In C₄H₁₂NSi* → CH₃* + C₃H₉NSi* nothing was followed to the gas. Its products lie where the path ended, which may be far above their lowest places. So the molecule may decompose nearly as fast as it crosses that top. Only the scission of one of each molecule's Si–C bonds was searched. Its other bonds may part far sooner.", "r²SCAN+rVV10": 1.71, "rev-vdW-DF2": 1.73, "optB88-vdW": 1.75}, {"member": "bare W(110)", "note": "C₄H₁₂NSi* → CH₃* + C₃H₉NSi*. Its cell is the wider one. In C₄H₁₂NSi* → CH₃* + C₃H₉NSi* nothing was followed to the gas. Its products lie where the path ended, which may be far above their lowest places. So the molecule may decompose nearly as fast as it crosses that top. Only the scission of one of each molecule's Si–C bonds was searched. Its other bonds may part far sooner.", "r²SCAN+rVV10": 0.74, "rev-vdW-DF2": 0.73, "optB88-vdW": 0.76}, {"member": "bare cubic TaN(100), distorted", "note": "C₄H₁₂NSi* → CH₃* + C₃H₉NSi*. In C₄H₁₂NSi* → CH₃* + C₃H₉NSi* nothing was followed to the gas. Its products lie where the path ended, which may be far above their lowest places. So the molecule may decompose nearly as fast as it crosses that top. Only the scission of one of each molecule's Si–C bonds was searched. Its other bonds may part far sooner. Our TaN(100) has only three planes, which may be too few. ", "r²SCAN+rVV10": 1.56, "rev-vdW-DF2": 1.47, "optB88-vdW": 1.55}, {"member": "hydroxylated monoclinic ZrO₂(-111), with 4.5 bridging OH per nm²", "note": "C₄H₁₂NOSi* + H* → C₄H₁₃NOSi. Its saddle is very loose, or another motion's. In r²SCAN+rVV10 its products lie 1.97 eV above that top, which can matter more to its rate.", "r²SCAN+rVV10": 0.83, "rev-vdW-DF2": 0.75, "optB88-vdW": 0.79, "HSE06-D3(BJ)": 0.82, "ωB97M-V": 0.88}, {"member": "wurtzite CoO(0001) with 5.7 bridging OH per nm² (a model of cobalt's native oxide)", "note": "C₄H₁₂NOSi* + H* → C₄H₁₃NOSi. Its saddle is very loose, or another motion's. In r²SCAN+rVV10 its products lie 0.67 eV above that top, which can matter more to its rate. On the cobalt oxide, rev-vdW-DF2 and optB88-vdW nearly close the slab's gap (to 0.1 and 0.2 eV, against 0.9 in r²SCAN+rVV10 and 2.6 in HSE06-D3(BJ)), so their values there deserve less trust. For two layers' loss by heat they put the products 0.4 to 1.1 eV (18 to 36%) below r²SCAN+rVV10's, where HSE06-D3(BJ) put them 0.3 eV above.", "r²SCAN+rVV10": 1.77, "rev-vdW-DF2": 1.21, "optB88-vdW": 1.3, "HSE06-D3(BJ)": 2.01}, {"member": "β-Si₃N₄(0001) with 6.0 OH and 6.0 NH per nm²", "note": "C₄H₁₂NOSi* + H* → C₄H₁₃NOSi. In r²SCAN+rVV10 its products lie 1.85 eV above that top, which can matter more to its rate.", "r²SCAN+rVV10": 2.65, "rev-vdW-DF2": 2.47, "optB88-vdW": 2.56, "HSE06-D3(BJ)": 2.68, "ωB97M-V": 2.73}], "agreement": {"margin": 0.03, "all methods": {"on_each_member's_sign": {"agree": 19, "disagree": 0}, "on_each_pair's_order": {"agree": 157, "disagree": 6, "too_close_to_tell": 8}}, "rev-vdW-DF2 against r²SCAN+rVV10": {"on_each_member's_sign": {"agree": 19, "disagree": 0}, "on_each_pair's_order": {"agree": 160, "disagree": 5, "too_close_to_tell": 6}, "mean_difference": -0.0668, "mean_absolute_difference_as_percent_of_the_mean_size": 8.3, "mean_absolute_difference_in_changes_between_members_as_percent_of_their_mean_size": 15.8}, "optB88-vdW against r²SCAN+rVV10": {"on_each_member's_sign": {"agree": 19, "disagree": 0}, "on_each_pair's_order": {"agree": 159, "disagree": 6, "too_close_to_tell": 6}, "mean_difference": -0.00684, "mean_absolute_difference_as_percent_of_the_mean_size": 7.3, "mean_absolute_difference_in_changes_between_members_as_percent_of_their_mean_size": 15.1}, "HSE06-D3(BJ) against r²SCAN+rVV10": {"on_each_member's_sign": {"agree": 10, "disagree": 0}, "on_each_pair's_order": {"agree": 43, "disagree": 1, "too_close_to_tell": 1}, "mean_difference": 0.123, "mean_absolute_difference_as_percent_of_the_mean_size": 9.7, "mean_absolute_difference_in_changes_between_members_as_percent_of_their_mean_size": 23.5}, "ωB97M-V against r²SCAN+rVV10": {"on_each_member's_sign": {"agree": 6, "disagree": 0}, "on_each_pair's_order": {"agree": 14, "disagree": 0, "too_close_to_tell": 1}, "mean_difference": 0.0317, "mean_absolute_difference_as_percent_of_the_mean_size": 4.7, "mean_absolute_difference_in_changes_between_members_as_percent_of_their_mean_size": 6.9}}}, {"quantity": "the fastest reaction's effective free-energy barrier G at 250 °C, in eV, such that its rate for a site is (kT/h) exp(−G/kT)", "methods_and_checks": ["Each member is the first loss from one small, full layer, of a molecule from its better-held half (or of the nearest pairs, for a disulfide). A molecule's going back as it came is left out of the losses by heat. Which sorts were searched depends on what lies near those molecules, such as a proton of the face's, so a difference between members may be their packings' doing. A lower path, or another reaction altogether, may exist. Plane-wave PAW DFT on slabs in the DFT code. Learned potentials proposed the structures, r²SCAN+rVV10 converged them, and any other method is a single point on those. Energies have no zero-point terms. The fastest of the searched reactions is taken for each member, by transition-state theory at 250 °C and 10 Pa, so its sort can change along the series. No rate can exceed the gas's collisions with a site. A star marks what is bound to the surface, and an amorphous face is one small patch, whose sites may not be typical. A product can fall back until its by-product leaves, or until a further step uses it up, which is assumed to take a second. An H atom that splits off an arriving molecule on a metal is assumed not to return. This method's transition states missed our check against measurements: r²SCAN+rVV10 put 18 of 19, mostly of small molecules on silicon and metals, lower against the gas than experiments do, and was off by 0.38 eV on average (76% of their mean size, or 3.7 decades in a rate at 250 °C), and rev-vdW-DF2 by 0.30 eV (59%). A second check judged r²SCAN+rVV10's mean errors by pass marks that we fixed beforehand. Its measurements are mostly of small molecules, and its desorptions mostly of weakly bound ones, near 200 K. The 55 free-energy barriers to desorption from metals were 22% off, mostly too high, which passes, but is no better than guessing one value for all (rev-vdW-DF2 was 30% off, mostly too low, and misses). Without Au and Ag r²SCAN+rVV10's error is 32%, which would miss. The 31 on bare oxides and graphite were 18% off, which passes (rev-vdW-DF2 was 29% off, and misses). The 20 prefactors of desorption were 1.5 decades off, mostly too high, which only just passes, but is no better than guessing one value for all. The 16 free-energy barriers to a first reaction on metals were 26% off, mostly too low, which misses (rev-vdW-DF2 was 26% off, mostly too low, and misses). The 14 free-energy barriers to a layer's decomposition on metals were 51% off, mostly too high, which misses, and is no better than guessing one value for all (rev-vdW-DF2 was 50% off, and misses). The worst was four times too high, in a perfect layer that left its fragments no free site, and 3 more layers gave no value. The 10 chances that a precursor reacts at a collision were 4.2 decades off, too high in 8, which misses, and is no better than guessing one value for all (rev-vdW-DF2 was 4.0 decades off, too high in 8, and misses). About half of those references are our estimates from the dose that saturates a face, whereas the calculation is for its best site. The 12 chances that H₂ or CH₄ reacts at a collision with a metal were 1.6 decades off, too high in 12, which passes (rev-vdW-DF2 was 1.0 decades off, too high in 10, and passes). The 43 full layers' densities were 27% off, which misses. On metals the outcome was right for 42 of 43 molecules that react on heating, and 18 of 27 that leave whole, which misses. Another 5 of its slowest cases hadn't ended. No rate was checked for a precursor of Mo, Ru or Hf, on a native oxide, or for any precursor on a layer. These are calculated steps on ideal slabs, and no forecast of whether or where a film grows, even where the methods agree. A rule that we built on such steps called 22 of 50 published cases of selective deposition rightly (44%), where always saying “no selectivity” gets 25."], "members": [{"member": "Cu₂O(100) with 5.6 bridging OH per nm² (a model of copper's native oxide)", "note": "C₄H₁₂NOSi* + H* → C₄H₁₃NOSi. A stretch of its way has no located saddle, and a higher one may lie there. Its saddle is very loose, or another motion's. In r²SCAN+rVV10 its products lie 1.62 eV above that top, which can matter more to its rate. In r²SCAN+rVV10 that rate is 10^-13.9 s⁻¹.", "r²SCAN+rVV10": 2.8, "rev-vdW-DF2": 2.45, "optB88-vdW": 2.77, "HSE06-D3(BJ)": 3.7}, {"member": "a disordered RuO₂ layer on Ru(0001), with 3.8 OH per nm² (a model of ruthenium's native oxide)", "note": "C₄H₁₂NOSi* + H* → C₄H₁₃NOSi. In r²SCAN+rVV10 its products lie 1.88 eV above that top, which can matter more to its rate. In r²SCAN+rVV10 that rate is 10^-0.6 s⁻¹. The layer is crowded, in that its weakest molecule gains 0.4 eV less than a lone one in r²SCAN+rVV10. Any one molecule's loss can relieve that, so a fast loss may only thin the layer.", "r²SCAN+rVV10": 1.41, "rev-vdW-DF2": 0.95, "optB88-vdW": 1.29}, {"member": "amorphous Al₂O₃ with 7.2 OH per nm²", "note": "C₄H₁₂NOSi* + H* → C₄H₁₃NOSi. In r²SCAN+rVV10 its products lie 1.31 eV above that top, which can matter more to its rate. In r²SCAN+rVV10 that rate is 10^3.5 s⁻¹. The layer is crowded, in that its weakest molecule gains 0.3 eV less than a lone one in r²SCAN+rVV10. Any one molecule's loss can relieve that, so a fast loss may only thin the layer.", "r²SCAN+rVV10": 0.99, "rev-vdW-DF2": 0.79, "optB88-vdW": 1.04, "HSE06-D3(BJ)": 1.09, "ωB97M-V": 1.01}, {"member": "amorphous HfO₂ with 6.7 OH per nm²", "note": "C₄H₁₂NOSi* + H* → C₄H₁₃NOSi. In r²SCAN+rVV10 its products lie 1.65 eV above that top, which can matter more to its rate. In r²SCAN+rVV10 that rate is 10^-5.6 s⁻¹.", "r²SCAN+rVV10": 1.94, "rev-vdW-DF2": 1.73, "optB88-vdW": 2.0, "HSE06-D3(BJ)": 1.96, "ωB97M-V": 1.97}, {"member": "amorphous MoO₃ with 4.1 OH per nm² (a model of molybdenum's native oxide)", "note": "C₄H₁₂NOSi* + H* → C₄H₁₃NOSi. In r²SCAN+rVV10 its products lie 0.43 eV above that top, which can matter more to its rate. In r²SCAN+rVV10 that rate is 10^-1.7 s⁻¹. D3's coefficients for Mo switch near these structures, by a step of about 0.17 eV for each such atom, so HSE06-D3(BJ)'s values are less sure. The layer is crowded, in that its weakest molecule gains 0.3 eV less than a lone one in r²SCAN+rVV10. Any one molecule's loss can relieve that, so a fast loss may only thin the layer.", "r²SCAN+rVV10": 1.53, "rev-vdW-DF2": 1.47, "optB88-vdW": 1.54, "HSE06-D3(BJ)": 1.7}, {"member": "amorphous SiO₂ with 4.1 OH per nm²", "note": "C₄H₁₂NOSi* + H* → C₄H₁₃NOSi. Another proposed path, which might be lower, came to nothing in DFT. In r²SCAN+rVV10 its products lie 0.46 eV above that top, which can matter more to its rate. In r²SCAN+rVV10 that rate is 10^-6.6 s⁻¹. The layer is crowded, in that its weakest molecule gains 0.5 eV less than a lone one in r²SCAN+rVV10. Any one molecule's loss can relieve that, so a fast loss may only thin the layer.", "r²SCAN+rVV10": 2.04, "rev-vdW-DF2": 1.86, "optB88-vdW": 1.94, "HSE06-D3(BJ)": 2.01, "ωB97M-V": 2.01}, {"member": "amorphous Ta₂O₅ with 4.7 OH per nm²", "note": "C₄H₁₂NOSi* + H* → C₄H₁₃NOSi. In r²SCAN+rVV10 its products lie 1.66 eV above that top, which can matter more to its rate. In r²SCAN+rVV10 that rate is 10^0.6 s⁻¹. The step C₄H₁₂NOSi* + H* → C₄H₁₃NOSi uses up a cell's 2 remaining acidic H, so by itself it can take at most 2 of its 4 molecules, and only thins the layer. The layer is crowded, in that its weakest molecule gains 0.8 eV less than a lone one in r²SCAN+rVV10. Any one molecule's loss can relieve that, so a fast loss may only thin the layer.", "r²SCAN+rVV10": 1.3, "rev-vdW-DF2": 1.02, "optB88-vdW": 1.37, "HSE06-D3(BJ)": 1.37, "ωB97M-V": 1.46}, {"member": "amorphous TiO₂ with 4.1 OH per nm²", "note": "C₄H₁₂NOSi* + H* → C₄H₁₃NOSi. A stretch of its way has no located saddle, and a higher one may lie there. In r²SCAN+rVV10 its products lie 0.69 eV above that top, which can matter more to its rate. In r²SCAN+rVV10 that rate is 10^4.5 s⁻¹. The layer is crowded, in that its weakest molecule gains 0.3 eV less than a lone one in r²SCAN+rVV10. Any one molecule's loss can relieve that, so a fast loss may only thin the layer.", "r²SCAN+rVV10": 0.89, "rev-vdW-DF2": 0.85, "optB88-vdW": 0.89, "HSE06-D3(BJ)": 0.89}, {"member": "bare C54-TiSi₂(001)", "note": "C₄H₁₂NSi* → CH₃* + C₃H₉NSi*. No value is given, since a reaction is crossed far faster than any lasts, so that the rate would rest on what happens next. In C₄H₁₂NSi* → CH₃* + C₃H₉NSi* nothing was followed to the gas. Its products lie where the path ended, which may be far above their lowest places. So the molecule may decompose nearly as fast as it crosses that top. Only the scission of one of each molecule's Si–C bonds was searched. Its other bonds may part far sooner."}, {"member": "bare Co(0001)", "note": "C₆H₁₇N₂Si* → CH₂* + C₅H₁₅N₂Si*. No value is given, since a reaction is crossed far faster than any lasts, so that the rate would rest on what happens next. Its cell is the wider one. In C₆H₁₇N₂Si* → CH₂* + C₅H₁₅N₂Si* nothing was followed to the gas. Its products lie where the path ended, which may be far above their lowest places. So the molecule may decompose nearly as fast as it crosses that top. Only the scission of one of each molecule's Si–C bonds was searched. Its other bonds may part far sooner."}, {"member": "bare Mo(110)", "note": "C₆H₁₇N₂Si* → CH₂* + C₅H₁₅N₂Si*. No value is given, since a reaction is crossed far faster than any lasts, so that the rate would rest on what happens next. Its cell is the wider one. In C₆H₁₇N₂Si* → CH₂* + C₅H₁₅N₂Si* nothing was followed to the gas. Its products lie where the path ended, which may be far above their lowest places. So the molecule may decompose nearly as fast as it crosses that top. Only the scission of one of each molecule's Si–C bonds was searched. Its other bonds may part far sooner."}, {"member": "bare Pt(111)", "note": "C₆H₁₇N₂Si* → CH₂* + C₅H₁₅N₂Si*. In r²SCAN+rVV10 that rate is 10^1.0 s⁻¹. By r²SCAN+rVV10 at 250 °C its product mostly falls back, so its rate rests on the assumed further step, and would be higher if that is quicker, as when its parts move apart on the metal or one of them desorbs. Its cell is the wider one. In C₆H₁₇N₂Si* → CH₂* + C₅H₁₅N₂Si* nothing was followed to the gas. Its products lie where the path ended, which may be far above their lowest places. So the molecule may decompose nearly as fast as it crosses that top. Only the scission of one of each molecule's Si–C bonds was searched. Its other bonds may part far sooner.", "r²SCAN+rVV10": 1.25, "rev-vdW-DF2": 1.3, "optB88-vdW": 1.39}, {"member": "bare Ru(0001)", "note": "C₆H₁₇N₂Si* → CH₂* + C₅H₁₅N₂Si*. No value is given, since a reaction is crossed far faster than any lasts, so that the rate would rest on what happens next. Its cell is the wider one. In C₆H₁₇N₂Si* → CH₂* + C₅H₁₅N₂Si* nothing was followed to the gas. Its products were reached by no joined path, and may still lie far above their lowest places. So the molecule may decompose nearly as fast as it crosses that top. Only the scission of one of each molecule's Si–C bonds was searched. Its other bonds may part far sooner."}, {"member": "bare TiN(100)", "note": "C₄H₁₂NSi* → CH₃* + C₃H₉NSi*. No value is given, since a reaction is crossed far faster than any lasts, so that the rate would rest on what happens next. Its cell is the wider one. In C₄H₁₂NSi* → CH₃* + C₃H₉NSi* nothing was followed to the gas. Its products lie where the path ended, which may be far above their lowest places. So the molecule may decompose nearly as fast as it crosses that top. Only the scission of one of each molecule's Si–C bonds was searched. Its other bonds may part far sooner."}, {"member": "bare W(110)", "note": "C₄H₁₂NSi* → CH₃* + C₃H₉NSi*. No value is given, since a reaction is crossed far faster than any lasts, so that the rate would rest on what happens next. Its cell is the wider one. In C₄H₁₂NSi* → CH₃* + C₃H₉NSi* nothing was followed to the gas. Its products lie where the path ended, which may be far above their lowest places. So the molecule may decompose nearly as fast as it crosses that top. Only the scission of one of each molecule's Si–C bonds was searched. Its other bonds may part far sooner."}, {"member": "bare cubic TaN(100), distorted", "note": "C₄H₁₂NSi* → CH₃* + C₃H₉NSi*. No value is given, since a reaction is crossed far faster than any lasts, so that the rate would rest on what happens next. In C₄H₁₂NSi* → CH₃* + C₃H₉NSi* nothing was followed to the gas. Its products lie where the path ended, which may be far above their lowest places. So the molecule may decompose nearly as fast as it crosses that top. Only the scission of one of each molecule's Si–C bonds was searched. Its other bonds may part far sooner. Our TaN(100) has only three planes, which may be too few. "}, {"member": "hydroxylated monoclinic ZrO₂(-111), with 4.5 bridging OH per nm²", "note": "C₄H₁₂NOSi* + H* → C₄H₁₃NOSi. Its saddle is very loose, or another motion's. In r²SCAN+rVV10 its products lie 1.97 eV above that top, which can matter more to its rate. In r²SCAN+rVV10 that rate is 10^-5.4 s⁻¹.", "r²SCAN+rVV10": 1.91, "rev-vdW-DF2": 1.56, "optB88-vdW": 1.9, "HSE06-D3(BJ)": 2.07, "ωB97M-V": 2.17}, {"member": "wurtzite CoO(0001) with 5.7 bridging OH per nm² (a model of cobalt's native oxide)", "note": "C₄H₁₂NOSi* + H* → C₄H₁₃NOSi. Its saddle is very loose, or another motion's. In r²SCAN+rVV10 its products lie 0.67 eV above that top, which can matter more to its rate. In r²SCAN+rVV10 that rate is 10^-3.1 s⁻¹. On the cobalt oxide, rev-vdW-DF2 and optB88-vdW nearly close the slab's gap (to 0.1 and 0.2 eV, against 0.9 in r²SCAN+rVV10 and 2.6 in HSE06-D3(BJ)), so their values there deserve less trust. For two layers' loss by heat they put the products 0.4 to 1.1 eV (18 to 36%) below r²SCAN+rVV10's, where HSE06-D3(BJ) put them 0.3 eV above.", "r²SCAN+rVV10": 1.68, "rev-vdW-DF2": 1.1, "optB88-vdW": 1.19, "HSE06-D3(BJ)": 1.91}, {"member": "β-Si₃N₄(0001) with 6.0 OH and 6.0 NH per nm²", "note": "C₄H₁₂NOSi* + H* → C₄H₁₃NOSi. In r²SCAN+rVV10 its products lie 1.85 eV above that top, which can matter more to its rate. In r²SCAN+rVV10 that rate is 10^-22.1 s⁻¹.", "r²SCAN+rVV10": 3.65, "rev-vdW-DF2": 3.27, "optB88-vdW": 3.63, "HSE06-D3(BJ)": 3.74, "ωB97M-V": 3.81}], "agreement": {"margin": 0.05, "all methods": {"on_each_member's_sign": {"agree": 12, "disagree": 0}, "on_each_pair's_order": {"agree": 53, "disagree": 10, "too_close_to_tell": 3}}, "rev-vdW-DF2 against r²SCAN+rVV10": {"on_each_member's_sign": {"agree": 12, "disagree": 0}, "on_each_pair's_order": {"agree": 59, "disagree": 5, "too_close_to_tell": 2}, "mean_difference": -0.253, "mean_absolute_difference_as_percent_of_the_mean_size": 14.7, "mean_absolute_difference_in_changes_between_members_as_percent_of_their_mean_size": 25.1}, "optB88-vdW against r²SCAN+rVV10": {"on_each_member's_sign": {"agree": 12, "disagree": 0}, "on_each_pair's_order": {"agree": 56, "disagree": 7, "too_close_to_tell": 3}, "mean_difference": -0.0367, "mean_absolute_difference_as_percent_of_the_mean_size": 5.1, "mean_absolute_difference_in_changes_between_members_as_percent_of_their_mean_size": 18.0}, "HSE06-D3(BJ) against r²SCAN+rVV10": {"on_each_member's_sign": {"agree": 10, "disagree": 0}, "on_each_pair's_order": {"agree": 40, "disagree": 1, "too_close_to_tell": 4}, "mean_difference": 0.171, "mean_absolute_difference_as_percent_of_the_mean_size": 9.5, "mean_absolute_difference_in_changes_between_members_as_percent_of_their_mean_size": 25.8}, "ωB97M-V against r²SCAN+rVV10": {"on_each_member's_sign": {"agree": 6, "disagree": 0}, "on_each_pair's_order": {"agree": 12, "disagree": 1, "too_close_to_tell": 2}, "mean_difference": 0.1, "mean_absolute_difference_as_percent_of_the_mean_size": 5.6, "mean_absolute_difference_in_changes_between_members_as_percent_of_their_mean_size": 12.9}}}]}